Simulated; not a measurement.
{"material": "amorphous Si₈₆Mg₁₄ oxide", "nominal_atomic_percent": {"Mg": 4.9, "O": 65.03, "Si": 30.07}, "how_its_cells_were_made": "The learned potential PET-MAD-S 1.6 cooled 6 melts of about 100 atoms (starting temperature 4300 to 4500 K) at 94 to 98 K/ps, with its pressure corrected to DFT's, to 45% of their starting temperature, and then to 300 K in a few ps. VASP, in r²SCAN+rVV10 without spin, then relaxed each glass's atoms and volume at 0 K. Springs kept the hot anions from pairing. So fast a quench leaves more disorder than a real glass has, and the composition may really crystallise or unmix.", "cell": "Number 2 of 6. One cell's values scatter about the glass's.", "atoms_in_the_cell": {"Mg": 5, "O": 65, "Si": 30}, "structure": {"method": "A learned potential's quench, last relaxed in r²SCAN+rVV10 by our DFT code.", "cubic_cell_side_angstrom": 11.354, "positions_angstrom": {"Mg": [[7.95, 5.77, 8.79], [2.22, 1.13, 4.85], [8.76, 8.53, 7.52], [6.67, 3.62, 5.95], [5.04, 1.15, 4.45]], "O": [[5.41, 10.85, 3.66], [3.14, 8.33, 3.76], [5.29, 8.74, 2.13], [5.9, 5.33, 6.21], [9.49, 8.75, 0.36], [0.55, 8.53, 3.91], [1.86, 2.69, 1.72], [3.99, 1.32, 6.01], [10.8, 7.12, 5.92], [6.14, 1.84, 0.09], [3.68, 1.94, 8.62], [3.84, 0.91, 0.95], [8.08, 3.94, 9.34], [1.21, 5.43, 9.65], [7.69, 9.64, 2.88], [9.29, 2.53, 4.31], [2.78, 9.86, 10.17], [10.64, 7.29, 9.82], [10.72, 6.49, 0.93], [8.87, 4.95, 1.97], [1.98, 8.2, 6.01], [10.73, 1.97, 1.9], [2.03, 10.61, 4.7], [10.09, 6.7, 3.44], [4.0, 6.93, 1.52], [8.17, 0.1, 4.75], [8.16, 1.33, 2.45], [1.7, 5.54, 7.02], [9.55, 0.09, 0.56], [8.39, 1.24, 8.68], [1.56, 7.71, 8.45], [9.18, 10.38, 7.24], [10.69, 5.16, 7.87], [3.65, 10.8, 7.9], [4.98, 8.86, 8.92], [8.44, 6.3, 11.08], [1.74, 1.08, 7.01], [6.16, 10.82, 1.06], [10.04, 10.96, 3.05], [0.06, 4.51, 2.45], [4.8, 3.7, 10.23], [6.15, 2.68, 8.05], [5.01, 11.19, 10.15], [1.01, 3.17, 8.34], [10.31, 4.66, 5.37], [1.58, 7.7, 11.05], [9.64, 10.32, 9.67], [6.78, 6.57, 1.81], [0.55, 2.68, 4.17], [5.83, 6.29, 8.72], [6.72, 4.37, 0.52], [6.63, 2.28, 4.49], [3.87, 6.92, 7.15], [7.61, 8.02, 9.02], [3.48, 1.8, 3.47], [0.42, 10.06, 0.02], [4.45, 3.36, 1.48], [4.13, 4.41, 7.9], [8.3, 3.19, 6.81], [9.4, 8.96, 4.71], [10.87, 2.22, 6.42], [5.8, 7.64, 11.0], [8.68, 6.47, 7.07], [10.95, 0.8, 8.54], [2.67, 9.33, 1.37]], "Si": [[1.83, 9.28, 11.32], [0.44, 1.81, 7.65], [9.47, 0.04, 8.43], [3.35, 0.94, 7.4], [4.1, 10.17, 9.3], [9.64, 0.79, 1.98], [8.83, 10.24, 3.9], [4.74, 3.16, 8.71], [4.95, 5.73, 7.39], [5.26, 0.5, 0.23], [3.4, 2.18, 1.92], [6.08, 7.79, 9.39], [10.58, 7.84, 4.48], [5.53, 3.33, 0.26], [1.93, 9.05, 4.64], [8.0, 1.59, 4.07], [3.58, 8.35, 2.26], [10.53, 3.08, 5.13], [7.86, 2.76, 8.29], [5.55, 7.34, 1.18], [7.72, 5.49, 0.99], [0.87, 4.76, 8.2], [2.27, 7.09, 7.11], [0.49, 2.95, 2.52], [10.04, 5.79, 6.53], [9.79, 7.25, 11.21], [10.15, 10.15, 11.16], [10.31, 5.65, 2.25], [0.92, 7.02, 9.76], [6.2, 10.16, 2.53]]}}, "density": {"method": "The volume that VASP's r²SCAN+rVV10 gave after the learned potential's quench.", "known_error": "It was 4% from the measured density (root mean square) in 45 oxide glasses and dense films.", "g_per_cm3": 2.27}, "thermal_conductivity": {"method": "Calculated by the harmonic theory of Allen and Feldman, in r²SCAN+rVV10 without spin, by our plane-wave PAW DFT code. That relaxed the cell's atoms again at its volume, to 0.003 eV/Å, and found its force constants by perturbation theory, at 500 eV and Γ. They were interpolated to 4×4×4 wavevectors, with the long-ranged forces of the Born charges. A mode's diffusivity sums its couplings to the others by the heat flux, and we gave that sum's delta function a Gaussian's standard deviation of 1.5 meV, which is four spacings of the lower half of the modes. The modes have Bose–Einstein statistics, and the structure is frozen at every temperature. Anharmonicity, the long free paths of sound waves, any electrons' heat and a film's interfaces are left out.", "known_error": "It usually reads low, and it failed its check on films. For about 55 bulk oxide glasses at room temperature, it gave a median 0.8 of the measured value, and 0.65 to 1.1 for eight in ten. About a quarter of those were measured as diffusivities, which we multiplied by our own heat capacities. For 19 oxide and nitride films the median was 0.8 too, but that range was 0.5 to 1.6, and it predicted the changes between one laboratory's films no better than assuming none. In–Zn and In–Ga–Zn oxides read 0.45 to 0.75, and no oxide of Hf or Zr could be checked. Other temperatures are nearly unchecked, and the cold values can be much lower still, as Si₃N₄'s was at 100 K.", "at_300_k_w_per_m_k": 0.926, "along_x_y_and_z_at_300_k_w_per_m_k": [0.977, 0.999, 0.801], "by_temperature_w_per_m_k": {"100 K": 0.472, "150 K": 0.651, "200 K": 0.774, "250 K": 0.861, "300 K": 0.926, "400 K": 1.01, "500 K": 1.07, "600 K": 1.1}}, "dielectric_response": {"method": "Perturbation theory in r²SCAN+rVV10 by our DFT code, on a shifted 2×2×2 mesh, with the ions' part from the harmonic modes at Γ. One soft mode can dominate that part in a cell.", "known_error": "These weren't themselves checked against measurements. In 356 oxide cells both constants were a median 2% above those of a method in VASP, whose static constant erred by about 25% against measured oxides. That one was 1.6 to 1.8 times too high for five of nine films with much La or Zr, and only 0.4 to 0.6 of the four highest measured constants, those of Nb₂O₅, SrTa₂O₆, LaLuO₃ and a bismuth borate.", "electronic_dielectric_constant": 2.2, "static_dielectric_constant": 4.6, "mean_born_charges_e": {"Mg": 1.97, "O": -1.61, "Si": 3.16}}, "run_times": ["r²SCAN+rVV10 relaxation, perturbation theory with a field and Allen–Feldman sums in our DFT code (100 atoms): 387 s on 16 vCPUs (AMD EPYC)."]}